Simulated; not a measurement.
{"formula": "Cs2PoCl6", "space_group": "Fm-3m", "property": "refractive index and optical absorption", "method": {"name": "r²SCAN with spin–orbit coupling, by independent particles, with the shift that would give HSE06's gap without the coupling, and without excitons, local fields or phonons", "program": "dft", "known_error": "In our tests it missed 15 measured gaps of compounds of Tl, Pb or Bi by 0.4 eV on average, mostly too low, and eight refractive indices were 4% too high."}, "notes": ["Each transition is smeared by 0.1 eV, which limits how well an onset is placed.", "The remaining notes are on the crystal's structure and ground state.", "Nearly all the compounds of Po from which the hull is built are copies of like elements' compounds, so a missing competing phase is likelier than usual.", "Without spin–orbit coupling, the gap in r²SCAN+rVV10 of a compound of Pb, Bi or Po can be far wider than the real one, as it is in PbTe and Bi₂Te₃.", "With spin–orbit coupling a gap in r²SCAN+rVV10 is usually too narrow, so it needn't be nearer the real one than the gap without."], "structure": {"cell": {"a": 10.457}, "sites": [["Cs", "8c", 0.25, 0.25, 0.25], ["Po", "4a", 0, 0, 0], ["Cl", "24e", 0.2493, 0, 0]], "relaxed_in": "r²SCAN+rVV10", "starting_structure": "a calculated one, made by putting other elements into a structure from the Materials Project or the Crystallography Open Database, with its cell estimated from like compounds, by learned potentials and a fit to DFT's volumes"}, "values": {"refractive_index_at_long_wavelengths": 1.97, "electronic_permittivity": 3.9, "refractive_index_at_589_nm": 2.09, "abbe_number": 9.1, "onset_of_direct_absorption_at_1_per_μm_eV": 3.33, "onset_above_band_gap_eV": 0.35, "onset_of_direct_absorption_at_10_per_μm_eV": 3.33, "direct_absorption_at_589_nm_per_μm": 0, "efficiency_of_an_ideal_solar_cell_0.5_μm_thick_by_direct_absorption_percent": 1.9}, "measured": ["Measured: refractive index 1.86 (cubic, at 589 nm)."], "ground_state": {"method": "r²SCAN+rVV10", "program": "dft", "energy_above_hull_meV_per_atom": 0, "magnetic_order": "none"}, "notes_on_the_results": {"notes": ["Every transition is moved up by 0.51 eV, which without the coupling would make the least direct gap 4.26 eV, as in HSE06. The coupling narrows r²SCAN's least direct gap by 0.93 eV, to 2.81 eV, which the shift makes 3.33 eV. It narrows r²SCAN's band gap by 1.05 eV, and the same change turns the 4.03 eV in HSE06 into 2.98 eV.", "Up to 10 eV, the mean ε₂, smoothed by 0.1 eV, has peaks of 3.8 at 5.3 eV, 3.2 at 7.0 eV and 4.3 at 9.4 eV.", "Sunlight (AM1.5G) offers 2.0 mA/cm² above the band gap of 2.98 eV, of which a film 500 nm thick on a mirror, with no reflection at its front, absorbs 0.8 by direct transitions. With only the radiative loss of a perfect absorber with that gap, a film's efficiency would be 1.9%. With so indirect a gap a real film also absorbs with a phonon's help, as silicon does, and could be far more efficient.", "Without the coupling, by the same functional and shift, absorption would reach 1 per μm at 4.26 eV, which is 0.23 eV above its band gap of 4.03 eV; the index at 589 nm would be 2.00; the Abbe number would be 18.3; a film's efficiency would be 0.0%."]}, "run_times": {"this_property": ["r²SCAN single point, 2 runs (9 atoms): 4 s (3×3×3 k-mesh) and 7 s (5×5×5 k-mesh) on 4 vCPUs (Intel Xeon).", "r²SCAN single point with band energies, 2 runs (9 atoms, 3×3×3 k-mesh): 7 s (bands at 13 k-points) and 10 s (bands at 22 k-points) on 4 vCPUs (Intel Xeon).", "HSE06 single point with band energies (9 atoms, 16 k-points, bands at 2 k-points): 20 s on 16 vCPUs (Intel Xeon).", "r²SCAN+SOC single point with band energies (9 atoms, 3×3×3 k-mesh, with a search for the band edges over many further k-points): 60 s on 16 vCPUs (Intel Xeon).", "r²SCAN+SOC single point with independent-particle optics (9 atoms, 4×4×4 k-mesh, 24×24×24 k-mesh for the optics, 100 empty bands): 70 min on 16 vCPUs (Intel Xeon).", "r²SCAN single point with independent-particle optics (9 atoms, 4×4×4 k-mesh, 24×24×24 k-mesh for the optics, 50 empty bands): 3.8 min on 16 vCPUs (Intel Xeon).", "r²SCAN single point with independent-particle optics (9 atoms, 4×4×4 k-mesh, 50 empty bands, k·p interpolation between the k-points): 2.0 min on 4 vCPUs (Intel Xeon).", "Together these used 20 vCPU-hours."]}}